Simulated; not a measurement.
{"material": "WSi₂ on 6H-SiC(000-1)", "family": "contacts to silicon carbide", "design": {"semiconductor": "6H-SiC", "face": "(000-1)", "contact": "WSi2"}, "name": "WSi₂ on 6H-SiC(000-1)", "semiconductor": "6H-SiC", "semiconductor_face": "(000-1)", "contact": "WSi2", "contact_structure": "MoSi₂ type", "contact_space_group": "I4/mmm", "spin": "none, so any magnetic order is left out", "terminating_element": null, "segregated_element": null, "method": "Periodic cells of alternating semiconductor and contact, each with two interfaces and its own orientation of the contact, which takes the strain. The learned potential PET-MAD chose each cell's endings and arrangement. Our DFT code then relaxed all but the semiconductor's middle in r²SCAN (PAW, 480 eV). A barrier joins r²SCAN's Fermi level to the bulk's HSE06 band edges through the electrostatic potential in that middle, with spin–orbit coupling in the valence edge. It is the named face's, and the interface energy is the mean of that face's and the opposite one's. The interface energy is against the bulk semiconductor and the strained contact, whose strain energy is the learned potential's, at the chemical potentials given, and against the pure element for any added atoms. A relaxation has settled once its forces are under 0.12 eV/Å and the next step promises under 0.03 eV, or once they are under 0.35 eV/Å and two steps have gained under 0.03 eV.", "check_against_measurements": {"summary": "This method failed its comparison with measurements on such contacts. Against 8 published barriers of cleanly laid or reacted contacts on bare 6H-SiC, it was 0.39 eV off (root mean square), and 0.18 eV too high on average. Seven more, on oxygen-covered 3C-SiC, were 0.71 eV too low. Over all 15, the difference between two contacts was 0.51 eV off, which is worse than the 0.41 eV of predicting none, and had the right sign in only 12 of 23 pairs that differ by 0.2 eV or more. Most compounds, and interface energies, are unchecked. The calculated gaps are 0.11 to 0.14 eV under the measured ones in Hara's thesis (Kyoto University). So these values are this method's, and aren't known to be a real contact's.", "properties": {}}, "notes": ["on this polar face the barrier is rough, as the potential's slope in the semiconductor's middle is followed in a straight line to the face", "every interface is clean and at 0 K; the search lets the outer 3 to 4 Å of each crystal mix, which for a reactive metal can take up most or all of the contact, as that may be only 11 Å thick", "the search is short and can miss the lowest arrangement, and the barriers have no image lowering or band bending", "the k-mesh is shifted to leave out the zone's centre, so states at a band's very edge aren't sampled; a negative barrier means that the Fermi level lies in the band, and its size is rough", "VASP supplied the band edges' small steps from the k-mesh to the true extrema, and the spin–orbit shift", "the search could add or remove outer atoms, so the element that meets the contact needn't be the one that usually ends this face"], "electron_barrier_eV": 0.98, "hole_barrier_eV": 1.92, "hse06_band_gap_eV": 2.91, "interface_energy_J_per_m2": 2.41, "values_are": "means over the cells", "cells_without_a_result": 0, "barrier_standard_error_eV": 0.32, "barrier_standard_error_is": "from these cells' scatter", "chemical_potentials_against_the_elements_eV": {"Si": -0.23, "C": -0.48, "W": -0.47}, "cells": [{"contact_face": "(110)", "contact_strains_percent": [2.4, 1.6], "area_angstrom2": 73.8, "formula": "C72Si128W24", "electron_barrier_eV": 0.67, "hole_barrier_eV": 2.24, "interface_energy_J_per_m2": 2.56, "rough_electron_barrier_at_the_opposite_face_eV": 1.86, "k_mesh": [4, 4, 1], "largest_force_eV_per_angstrom": 0.117, "relaxation_settled": true, "thickest_mixed_layer_angstrom": 0.0, "contact_atoms": 71, "contact_atoms_over_3.6_angstrom_from_the_semiconductors": 48, "structure_from_the_learned_potential": {"lattice_angstrom": [[9.23, 0.0, 0.0], [4.615, 7.993, 0.0], [-0.715, 2.284, 35.817]], "species": ["Si", "Si", "Si", "Si", "W", "W", "Si", "Si", "Si", "Si", "W", "W", "W", "Si", "Si", "W", "Si", "Si", "Si", "Si", "W", "W", "Si", "Si", "Si", "Si", "Si", "Si", "Si", "Si", "Si", "Si", "Si", "C", "C", "C", "C", "C", "C", "C", "C", "C", "Si", "Si", "Si", "Si", "Si", "Si", "Si", "Si", "Si", "C", "C", "C", "C", "C", "C", "C", "C", "C", "Si", "Si", "Si", "Si", "Si", "Si", "Si", "Si", "Si", "C", "C", "C", "C", "C", "C", "C", "C", "C", "Si", "Si", "Si", "Si", "Si", "Si", "Si", "Si", "Si", "C", "C", "C", "C", "C", "C", "C", "C", "C", "Si", "Si", "Si", "Si", "Si", "Si", "Si", "Si", "Si", "C", "C", "C", "C", "C", "C", "C", "C", "C", "Si", "Si", "Si", "Si", "Si", "Si", "Si", "Si", "Si", "C", "C", "C", "C", "C", "C", "C", "C", "C", "Si", "Si", "Si", "Si", "Si", "Si", "Si", "Si", "Si", "C", "C", "C", "C", "C", "C", "C", "C", "C", "Si", "Si", "Si", "Si", "Si", "Si", "Si", "Si", "Si", "C", "C", "C", "C", "C", "C", "C", "C", "C", "Si", "Si", "Si", "Si", "Si", "Si", "Si", "Si", "Si", "W", "W", "W", "Si", "Si", "W", "Si", "Si", "Si", "Si", "Si", "W", "W", "Si", "Si", "W", "Si", "Si", "Si", "W", "Si", "Si", "Si", "Si", "Si", "Si", "Si", "W", "W", "W", "W", "Si", "Si", "Si", "Si", "Si", "Si", "Si", "Si", "W", "W", "W", "W", "Si", "Si", "Si", "Si"], "cartesian_positions_angstrom": [[7.285, 2.433, -15.141], [4.969, 1.097, -15.143], [7.29, 5.113, -15.074], [9.609, 1.101, -15.078], [11.899, 7.757, -15.155], [4.966, 3.772, -15.154], [9.581, 6.412, -15.068], [2.647, 2.43, -15.07], [4.959, 6.42, -15.054], [11.917, 5.109, -15.055], [9.605, 3.775, -15.091], [7.26, 7.752, -15.073], [6.13, 1.767, -13.029], [6.115, 4.41, -12.895], [8.412, 0.434, -12.897], [3.811, 5.759, -12.887], [8.41, 3.083, -12.892], [10.764, 7.128, -12.879], [3.858, 3.099, -12.877], [3.83, 0.436, -12.866], [1.505, 1.777, -12.854], [8.441, 5.753, -12.854], [10.745, 4.431, -12.726], [6.129, 7.096, -12.664], [6.156, 1.779, -10.516], [4.587, 4.49, -10.452], [12.335, 7.058, -10.453], [9.172, 7.036, -10.433], [2.988, 1.763, -10.434], [7.745, 4.513, -10.423], [9.318, 1.788, -10.423], [10.758, 4.436, -10.364], [6.163, 7.113, -10.266], [6.164, 3.585, -9.856], [4.586, 0.873, -9.862], [7.722, 0.883, -9.855], [3.076, 3.548, -9.784], [10.762, 6.221, -9.786], [4.62, 6.221, -9.708], [9.232, 3.556, -9.746], [1.537, 0.876, -9.657], [7.679, 6.224, -9.656], [6.156, 3.565, -7.928], [4.604, 0.884, -7.93], [7.702, 0.886, -7.928], [3.079, 3.55, -7.884], [10.766, 6.222, -7.885], [9.23, 3.555, -7.865], [4.615, 6.219, -7.833], [1.539, 0.888, -7.804], [7.691, 6.219, -7.803], [4.624, 2.661, -7.287], [6.153, 0.011, -7.287], [7.684, 2.661, -7.277], [12.301, 5.326, -7.249], [13.834, 7.997, -7.227], [6.149, 5.32, -7.227], [1.541, 2.674, -7.231], [9.239, 5.329, -7.23], [3.088, 0.008, -7.218], [-0.007, 0.002, -5.341], [1.541, 2.671, -5.344], [3.074, 5.328, -5.353], [3.085, 0.005, -5.336], [4.621, 2.663, -5.374], [6.152, 5.322, -5.342], [6.154, 0.006, -5.373], [7.688, 2.663, -5.369], [9.236, 5.328, -5.343], [7.686, 0.891, -4.722], [9.226, 3.55, -4.719], [10.771, 6.223, -4.721], [1.538, 0.89, -4.714], [3.084, 3.552, -4.721], [4.613, 6.215, -4.716], [4.622, 0.892, -4.722], [6.153, 3.547, -4.722], [7.693, 6.216, -4.714], [7.692, 0.888, -2.831], [9.23, 3.553, -2.831], [10.768, 6.217, -2.831], [1.538, 0.888, -2.831], [3.077, 3.553, -2.831], [4.615, 6.217, -2.831], [4.615, 0.888, -2.831], [6.153, 3.553, -2.831], [7.692, 6.217, -2.831], [6.153, 1.776, -2.204], [7.692, 4.441, -2.204], [9.23, 7.105, -2.204], [9.23, 1.776, -2.204], [10.768, 4.441, -2.204], [12.307, 7.105, -2.204], [3.077, 1.776, -2.204], [4.615, 4.441, -2.204], [6.153, 7.105, -2.204], [6.153, 1.776, -0.317], [7.692, 4.441, -0.317], [9.23, 7.105, -0.317], [9.23, 1.776, -0.317], [10.768, 4.441, -0.317], [12.307, 7.105, -0.317], [3.077, 1.776, -0.317], [4.615, 4.441, -0.317], [6.153, 7.105, -0.317], [0.0, 0.0, 0.307], [1.538, 2.664, 0.307], [3.077, 5.329, 0.307], [3.077, 0.0, 0.307], [4.615, 2.664, 0.307], [6.153, 5.329, 0.307], [6.153, 0.0, 0.307], [7.692, 2.664, 0.307], [9.23, 5.329, 0.307], [0.0, 0.0, 2.2], [1.538, 2.664, 2.2], [3.077, 5.329, 2.2], [3.077, 0.0, 2.2], [4.615, 2.664, 2.2], [6.153, 5.329, 2.2], [6.153, 0.0, 2.2], [7.692, 2.664, 2.2], [9.23, 5.329, 2.2], [6.153, 1.776, 2.831], [7.692, 4.441, 2.831], [9.23, 7.105, 2.831], [9.23, 1.776, 2.831], [10.768, 4.441, 2.831], [12.307, 7.105, 2.831], [3.077, 1.776, 2.831], [4.615, 4.441, 2.831], [6.153, 7.105, 2.831], [6.159, 1.764, 4.721], [7.697, 4.448, 4.699], [9.234, 7.097, 4.719], [9.222, 1.763, 4.729], [10.768, 4.443, 4.712], [12.295, 7.108, 4.728], [3.077, 1.767, 4.713], [4.616, 4.45, 4.696], [6.157, 7.11, 4.716], [7.685, 0.872, 5.42], [9.226, 3.547, 5.32], [10.765, 6.217, 5.389], [1.537, 0.885, 5.375], [3.085, 3.55, 5.309], [4.611, 6.235, 5.33], [4.617, 0.872, 5.353], [6.158, 3.556, 5.294], [7.695, 6.223, 5.356], [6.163, 3.558, 7.143], [3.094, 3.547, 7.168], [9.222, 3.54, 7.182], [4.607, 6.252, 7.205], [4.612, 0.862, 7.237], [7.696, 6.222, 7.249], [1.54, 0.897, 7.274], [10.759, 6.199, 7.305], [7.677, 0.872, 7.363], [4.645, 2.635, 7.765], [6.134, 5.357, 7.772], [1.551, 2.69, 7.808], [3.111, 5.324, 7.822], [7.674, 2.673, 7.84], [9.212, 5.294, 7.857], [3.076, 0.006, 7.909], [0.023, 0.001, 7.98], [10.723, 7.973, 8.0], [4.93, 2.934, 9.586], [5.86, 5.102, 9.602], [3.307, 4.864, 9.636], [10.84, 3.132, 9.653], [7.538, 3.112, 9.681], [9.131, 4.839, 9.699], [3.015, 0.024, 9.852], [5.657, 0.144, 9.888], [5.062, 7.786, 9.869], [6.424, 2.016, 11.647], [4.314, 6.012, 11.656], [8.891, 6.249, 11.716], [8.77, 1.091, 11.681], [10.892, 4.564, 11.746], [1.98, 1.909, 11.764], [11.332, 7.233, 11.74], [6.813, 4.617, 11.8], [4.135, 3.395, 11.834], [4.209, 0.793, 11.923], [6.555, 7.283, 11.942], [7.728, 0.063, 13.935], [5.414, 4.053, 13.951], [7.74, 2.74, 13.855], [10.018, 1.416, 13.95], [10.033, 4.073, 14.032], [12.336, 5.382, 13.935], [10.03, 6.72, 13.972], [7.784, 5.404, 13.978], [3.1, 0.05, 14.061], [3.051, 2.698, 14.006], [5.435, 1.401, 14.026], [5.38, 6.697, 14.028], [6.577, 7.392, 16.254], [4.272, 3.397, 16.216], [11.201, 7.395, 16.215], [8.884, 3.392, 16.222], [4.249, 6.053, 16.21], [1.942, 2.05, 16.244], [8.872, 6.059, 16.246], [6.574, 2.06, 16.2], [4.246, 0.711, 16.256], [6.558, 4.709, 16.212], [8.86, 0.717, 16.215], [11.159, 4.708, 16.222], [10.034, 1.392, 18.493], [12.341, 5.39, 18.466], [5.43, 1.395, 18.466], [7.745, 5.397, 18.48], [7.718, 0.058, 18.458], [10.025, 4.052, 18.477], [3.101, 0.058, 18.489], [5.41, 4.053, 18.444], [3.077, 2.703, 18.485], [5.396, 6.708, 18.47], [7.712, 2.711, 18.464], [10.02, 6.711, 18.491]]}, "structure_relaxed_in_r2scan": {"lattice_angstrom": [[9.23, 0.0, 0.0], [4.615, 7.993, 0.0], [-0.704, 2.27, 35.824]], "species": ["Si", "Si", "Si", "Si", "W", "W", "Si", "Si", "Si", "Si", "W", "W", "W", "Si", "Si", "W", "Si", "Si", "Si", "Si", "W", "W", "Si", "Si", "Si", "Si", "Si", "Si", "Si", "Si", "Si", "Si", "Si", "C", "C", "C", "C", "C", "C", "C", "C", "C", "Si", "Si", "Si", "Si", "Si", "Si", "Si", "Si", "Si", "C", "C", "C", "C", "C", "C", "C", "C", "C", "Si", "Si", "Si", "Si", "Si", "Si", "Si", "Si", "Si", "C", "C", "C", "C", "C", "C", "C", "C", "C", "Si", "Si", "Si", "Si", "Si", "Si", "Si", "Si", "Si", "C", "C", "C", "C", "C", "C", "C", "C", "C", "Si", "Si", "Si", "Si", "Si", "Si", "Si", "Si", "Si", "C", "C", "C", "C", "C", "C", "C", "C", "C", "Si", "Si", "Si", "Si", "Si", "Si", "Si", "Si", "Si", "C", "C", "C", "C", "C", "C", "C", "C", "C", "Si", "Si", "Si", "Si", "Si", "Si", "Si", "Si", "Si", "C", "C", "C", "C", "C", "C", "C", "C", "C", "Si", "Si", "Si", "Si", "Si", "Si", "Si", "Si", "Si", "C", "C", "C", "C", "C", "C", "C", "C", "C", "Si", "Si", "Si", "Si", "Si", "Si", "Si", "Si", "Si", "W", "W", "W", "Si", "Si", "W", "Si", "Si", "Si", "Si", "Si", "W", "W", "Si", "Si", "W", "Si", "Si", "Si", "W", "Si", "Si", "Si", "Si", "Si", "Si", "Si", "W", "W", "W", "W", "Si", "Si", "Si", "Si", "Si", "Si", "Si", "Si", "W", "W", "W", "W", "Si", "Si", "Si", "Si"], "cartesian_positions_angstrom": [[7.301, 2.442, -15.132], [4.969, 1.095, -15.134], [7.301, 5.111, -15.07], [9.614, 1.106, -15.073], [11.909, 7.76, -15.158], [4.98, 3.772, -15.158], [9.591, 6.419, -15.064], [2.658, 2.434, -15.064], [4.974, 6.427, -15.039], [11.922, 5.11, -15.04], [9.613, 3.776, -15.12], [7.275, 7.756, -15.113], [6.139, 1.771, -13.053], [6.139, 4.419, -12.875], [8.434, 0.446, -12.875], [3.826, 5.764, -12.897], [8.435, 3.096, -12.868], [10.768, 7.137, -12.858], [3.87, 3.096, -12.858], [3.805, 0.424, -12.852], [1.519, 1.781, -12.876], [8.454, 5.759, -12.876], [10.761, 4.44, -12.683], [6.141, 7.101, -12.618], [6.149, 1.775, -10.533], [4.576, 4.485, -10.446], [12.325, 7.051, -10.446], [9.165, 7.028, -10.438], [2.976, 1.76, -10.438], [7.748, 4.517, -10.424], [9.323, 1.79, -10.425], [10.765, 4.44, -10.342], [6.149, 7.104, -10.267], [6.161, 3.58, -9.86], [4.584, 0.872, -9.865], [7.718, 0.883, -9.86], [3.074, 3.542, -9.767], [10.757, 6.222, -9.766], [4.609, 6.215, -9.691], [9.235, 3.556, -9.737], [1.532, 0.868, -9.646], [7.67, 6.224, -9.646], [6.156, 3.565, -7.931], [4.602, 0.881, -7.934], [7.704, 0.885, -7.931], [3.077, 3.547, -7.878], [10.763, 6.222, -7.878], [9.228, 3.553, -7.862], [4.608, 6.214, -7.824], [1.536, 0.884, -7.802], [7.687, 6.219, -7.802], [4.623, 2.659, -7.283], [6.152, 0.011, -7.283], [7.683, 2.66, -7.275], [12.294, 5.323, -7.234], [13.831, 7.994, -7.218], [6.146, 5.318, -7.219], [1.539, 2.67, -7.224], [9.234, 5.327, -7.224], [3.086, 0.006, -7.211], [-0.01, 0.001, -5.34], [1.538, 2.668, -5.342], [3.07, 5.326, -5.348], [3.083, 0.004, -5.337], [4.619, 2.661, -5.373], [6.149, 5.321, -5.34], [6.152, 0.006, -5.373], [7.685, 2.661, -5.369], [9.233, 5.328, -5.343], [7.685, 0.891, -4.717], [9.224, 3.55, -4.714], [10.768, 6.223, -4.716], [1.536, 0.888, -4.709], [3.081, 3.549, -4.715], [4.611, 6.215, -4.709], [4.62, 0.892, -4.717], [6.152, 3.547, -4.717], [7.69, 6.216, -4.709], [7.692, 0.888, -2.831], [9.23, 3.553, -2.831], [10.768, 6.217, -2.831], [1.538, 0.888, -2.831], [3.077, 3.553, -2.831], [4.615, 6.217, -2.831], [4.615, 0.888, -2.831], [6.153, 3.553, -2.831], [7.692, 6.217, -2.831], [6.153, 1.776, -2.204], [7.692, 4.441, -2.204], [9.23, 7.105, -2.204], [9.23, 1.776, -2.204], [10.768, 4.441, -2.204], [12.307, 7.105, -2.204], [3.077, 1.776, -2.204], [4.615, 4.441, -2.204], [6.153, 7.105, -2.204], [6.153, 1.776, -0.317], [7.692, 4.441, -0.317], [9.23, 7.105, -0.317], [9.23, 1.776, -0.317], [10.768, 4.441, -0.317], [12.307, 7.105, -0.317], [3.077, 1.776, -0.317], [4.615, 4.441, -0.317], [6.153, 7.105, -0.317], [0.0, 0.0, 0.307], [1.538, 2.664, 0.307], [3.077, 5.329, 0.307], [3.077, 0.0, 0.307], [4.615, 2.664, 0.307], [6.153, 5.329, 0.307], [6.153, 0.0, 0.307], [7.692, 2.664, 0.307], [9.23, 5.329, 0.307], [0.0, 0.0, 2.2], [1.538, 2.664, 2.2], [3.077, 5.329, 2.2], [3.077, 0.0, 2.2], [4.615, 2.664, 2.2], [6.153, 5.329, 2.2], [6.153, 0.0, 2.2], [7.692, 2.664, 2.2], [9.23, 5.329, 2.2], [6.153, 1.776, 2.831], [7.692, 4.441, 2.831], [9.23, 7.105, 2.831], [9.23, 1.776, 2.831], [10.768, 4.441, 2.831], [12.307, 7.105, 2.831], [3.077, 1.776, 2.831], [4.615, 4.441, 2.831], [6.153, 7.105, 2.831], [6.154, 1.765, 4.722], [7.693, 4.452, 4.702], [9.231, 7.099, 4.717], [9.216, 1.764, 4.729], [10.764, 4.446, 4.713], [12.292, 7.11, 4.725], [3.073, 1.768, 4.713], [4.612, 4.454, 4.695], [6.152, 7.113, 4.713], [7.679, 0.875, 5.414], [9.222, 3.548, 5.323], [10.761, 6.217, 5.387], [1.532, 0.889, 5.374], [3.08, 3.552, 5.31], [4.607, 6.235, 5.324], [4.611, 0.873, 5.352], [6.152, 3.561, 5.298], [7.69, 6.228, 5.353], [6.151, 3.561, 7.148], [3.083, 3.548, 7.166], [9.213, 3.546, 7.188], [4.6, 6.256, 7.192], [4.605, 0.862, 7.237], [7.683, 6.237, 7.245], [1.528, 0.898, 7.275], [10.749, 6.202, 7.302], [7.663, 0.873, 7.356], [4.631, 2.634, 7.768], [6.122, 5.367, 7.771], [1.544, 2.694, 7.823], [3.105, 5.324, 7.817], [7.66, 2.674, 7.84], [9.195, 5.301, 7.858], [3.066, 0.016, 7.916], [0.003, -0.003, 7.956], [10.714, 7.972, 7.988], [4.888, 2.926, 9.594], [5.911, 5.086, 9.6], [3.321, 4.876, 9.623], [10.837, 3.123, 9.67], [7.501, 3.124, 9.674], [9.081, 4.852, 9.694], [2.967, 0.044, 9.862], [5.666, 0.126, 9.888], [5.023, 7.773, 9.86], [6.446, 2.042, 11.637], [4.336, 5.944, 11.649], [8.924, 6.26, 11.693], [8.803, 1.165, 11.625], [10.992, 4.608, 11.75], [2.034, 1.905, 11.76], [11.365, 7.207, 11.702], [6.832, 4.596, 11.844], [4.155, 3.382, 11.86], [4.244, 0.773, 11.892], [6.563, 7.286, 11.911], [7.76, 0.034, 13.9], [5.431, 4.04, 13.94], [7.76, 2.706, 13.849], [10.026, 1.4, 13.913], [10.061, 4.061, 14.018], [12.355, 5.36, 13.947], [10.062, 6.714, 13.95], [7.806, 5.377, 13.982], [3.13, 0.022, 14.024], [3.087, 2.682, 14.011], [5.466, 1.376, 14.014], [5.4, 6.696, 14.02], [6.598, 7.379, 16.246], [4.292, 3.385, 16.232], [11.228, 7.378, 16.218], [8.907, 3.375, 16.231], [4.276, 6.032, 16.207], [1.964, 2.028, 16.22], [8.897, 6.046, 16.222], [6.599, 2.048, 16.188], [4.268, 0.695, 16.253], [6.582, 4.695, 16.222], [8.879, 0.702, 16.217], [11.178, 4.698, 16.205], [10.052, 1.378, 18.494], [12.36, 5.376, 18.484], [5.448, 1.382, 18.48], [7.765, 5.384, 18.479], [7.738, 0.042, 18.446], [10.049, 4.037, 18.456], [3.124, 0.045, 18.466], [5.434, 4.038, 18.441], [3.098, 2.695, 18.482], [5.421, 6.699, 18.484], [7.734, 2.7, 18.485], [10.042, 6.699, 18.495]]}}, {"contact_face": "(110)", "contact_strains_percent": [4.3, 3.5], "area_angstrom2": 57.4, "formula": "C64Si99W16", "electron_barrier_eV": 1.3, "hole_barrier_eV": 1.61, "interface_energy_J_per_m2": 2.25, "rough_electron_barrier_at_the_opposite_face_eV": 1.48, "k_mesh": [4, 4, 1], "largest_force_eV_per_angstrom": 0.184, "relaxation_settled": true, "thickest_mixed_layer_angstrom": 0.0, "contact_atoms": 51, "contact_atoms_over_3.6_angstrom_from_the_semiconductors": 30, "structure_from_the_learned_potential": {"lattice_angstrom": [[6.153, 5.329, 0.0], [-7.692, 2.664, 0.0], [0.655, 1.285, 36.338]], "species": ["Si", "Si", "Si", "Si", "W", "Si", "Si", "W", "W", "Si", "Si", "W", "W", "Si", "Si", "W", "Si", "Si", "C", "Si", "Si", "Si", "Si", "Si", "Si", "Si", "C", "C", "C", "C", "C", "C", "C", "Si", "Si", "Si", "Si", "Si", "Si", "Si", "C", "C", "C", "C", "C", "C", "C", "Si", "Si", "Si", "Si", "Si", "Si", "Si", "C", "C", "C", "C", "C", "C", "C", "Si", "Si", "Si", "Si", "Si", "Si", "Si", "C", "C", "C", "C", "C", "C", "C", "Si", "Si", "Si", "Si", "Si", "Si", "Si", "C", "C", "C", "C", "C", "C", "C", "Si", "Si", "Si", "Si", "Si", "Si", "Si", "C", "C", "C", "C", "C", "C", "C", "Si", "Si", "Si", "Si", "Si", "Si", "Si", "C", "C", "C", "C", "C", "C", "C", "Si", "Si", "Si", "Si", "Si", "Si", "Si", "C", "C", "C", "C", "C", "C", "C", "Si", "Si", "Si", "Si", "Si", "Si", "Si", "C", "C", "C", "C", "C", "C", "C", "Si", "Si", "Si", "Si", "Si", "Si", "W", "W", "W", "W", "Si", "Si", "Si", "Si", "Si", "Si", "Si", "Si", "Si", "Si", "Si", "Si", "W", "W", "W", "Si", "Si", "Si", "Si", "Si", "Si", "W", "W", "W"], "cartesian_positions_angstrom": [[1.873, 3.082, -15.203], [1.286, 5.81, -15.198], [-0.243, 1.322, -15.175], [-2.761, 2.248, -15.161], [-5.337, 3.116, -15.246], [-1.233, 6.665, -15.143], [-3.299, 4.889, -15.147], [-0.745, 4.003, -15.159], [3.903, 4.89, -15.146], [0.501, 3.314, -13.088], [2.661, 5.581, -13.066], [0.072, 6.322, -13.026], [-4.613, 5.226, -13.019], [-6.599, 3.498, -12.989], [-4.088, 2.723, -12.942], [-1.495, 1.79, -12.929], [-1.971, 4.477, -12.788], [-2.568, 7.087, -12.76], [1.576, 4.442, -12.128], [0.022, 7.054, -10.503], [-4.63, 4.482, -10.494], [-0.096, 1.776, -10.448], [-1.546, 4.458, -10.396], [-2.997, 1.784, -10.41], [4.63, 4.42, -10.335], [1.554, 4.45, -10.31], [-6.182, 3.549, -9.878], [-3.093, 3.566, -9.795], [-0.015, 3.554, -9.775], [1.582, 6.24, -9.768], [-1.522, 6.21, -9.742], [3.086, 3.557, -9.714], [-1.537, 0.858, -9.693], [-6.164, 3.553, -7.941], [-3.083, 3.561, -7.892], [1.554, 6.236, -7.879], [-0.01, 3.551, -7.877], [-1.53, 6.218, -7.863], [3.084, 3.55, -7.845], [-1.538, 0.881, -7.827], [-4.625, 2.68, -7.268], [1.532, 2.655, -7.265], [0.014, 5.332, -7.256], [-7.679, 2.666, -7.246], [-1.548, 2.67, -7.246], [-3.069, 5.328, -7.238], [3.074, 5.33, -7.224], [-4.619, 2.672, -5.364], [-3.073, 5.328, -5.348], [-1.541, 2.669, -5.351], [0.006, 5.33, -5.357], [0.009, 0.001, -5.352], [1.535, 2.659, -5.362], [3.075, 5.33, -5.341], [-6.152, 3.554, -4.717], [3.074, 3.549, -4.72], [-3.08, 3.552, -4.718], [-1.535, 6.217, -4.72], [-1.534, 0.889, -4.719], [0.001, 3.554, -4.722], [1.538, 6.224, -4.72], [-6.153, 3.553, -2.831], [3.077, 3.553, -2.831], [-3.077, 3.553, -2.831], [-1.538, 6.217, -2.831], [-1.538, 0.888, -2.831], [0.0, 3.553, -2.831], [1.538, 6.217, -2.831], [0.0, 1.776, -2.204], [1.538, 4.441, -2.204], [-4.615, 4.441, -2.204], [4.615, 4.441, -2.204], [-3.077, 1.776, -2.204], [-1.538, 4.441, -2.204], [0.0, 7.105, -2.204], [0.0, 1.776, -0.317], [1.538, 4.441, -0.317], [-4.615, 4.441, -0.317], [4.615, 4.441, -0.317], [-3.077, 1.776, -0.317], [-1.538, 4.441, -0.317], [0.0, 7.105, -0.317], [-4.615, 2.664, 0.307], [-3.077, 5.329, 0.307], [-1.538, 2.664, 0.307], [0.0, 5.329, 0.307], [0.0, 0.0, 0.307], [1.538, 2.664, 0.307], [3.077, 5.329, 0.307], [-4.615, 2.664, 2.2], [-3.077, 5.329, 2.2], [-1.538, 2.664, 2.2], [0.0, 5.329, 2.2], [0.0, 0.0, 2.2], [1.538, 2.664, 2.2], [3.077, 5.329, 2.2], [0.0, 1.776, 2.831], [1.538, 4.441, 2.831], [-4.615, 4.441, 2.831], [4.615, 4.441, 2.831], [-3.077, 1.776, 2.831], [-1.538, 4.441, 2.831], [0.0, 7.105, 2.831], [0.001, 1.776, 4.718], [1.54, 4.44, 4.72], [-4.615, 4.439, 4.715], [4.616, 4.437, 4.719], [-3.08, 1.775, 4.72], [-1.537, 4.437, 4.719], [-0.004, 7.102, 4.719], [-6.151, 3.551, 5.343], [3.079, 3.546, 5.347], [-3.079, 3.554, 5.348], [-1.539, 6.208, 5.355], [-1.539, 0.886, 5.339], [0.004, 3.554, 5.35], [1.531, 6.216, 5.352], [-6.148, 3.548, 7.226], [-1.54, 0.885, 7.222], [3.076, 3.545, 7.234], [-3.078, 3.556, 7.235], [0.004, 3.557, 7.239], [1.526, 6.215, 7.24], [-1.538, 6.202, 7.247], [3.064, 5.322, 7.827], [-1.53, 7.982, 7.832], [-1.537, 2.671, 7.833], [1.539, 2.656, 7.868], [-4.61, 2.666, 7.871], [-0.005, 5.323, 7.913], [-3.082, 5.326, 7.9], [3.08, 5.346, 9.705], [1.55, 2.648, 9.762], [-1.546, 7.993, 9.713], [-1.528, 2.643, 9.718], [-4.608, 2.667, 9.77], [-0.003, 5.321, 9.84], [-3.082, 5.33, 9.815], [-1.539, 0.879, 10.267], [-6.142, 3.528, 10.379], [1.534, 6.235, 10.383], [3.056, 3.57, 10.391], [0.009, 3.52, 10.404], [-3.047, 3.551, 10.418], [-1.548, 6.222, 10.437], [3.043, 4.142, 12.203], [-0.032, 2.914, 12.206], [-6.549, 3.487, 12.248], [1.911, 6.264, 12.252], [-2.794, 3.059, 12.246], [-1.818, 6.699, 12.263], [-1.577, 0.859, 12.471], [-5.458, 2.17, 14.361], [-0.834, 3.124, 14.522], [3.758, 3.926, 14.546], [-3.442, 4.031, 14.312], [-1.348, 5.659, 14.332], [1.201, 4.832, 14.415], [1.734, 2.219, 14.417], [-2.884, 1.299, 14.564], [-0.328, 0.41, 14.574], [0.42, 2.643, 16.688], [-4.217, 1.749, 16.685], [-2.628, 6.173, 16.686], [-2.133, 3.521, 16.68], [-6.699, 2.616, 16.686], [2.503, 4.391, 16.691], [-4.696, 4.359, 16.688], [-1.607, 0.86, 16.725], [-0.071, 5.326, 16.691], [1.172, 4.857, 18.923], [-3.426, 3.967, 18.911], [-0.346, 0.407, 18.945], [-1.332, 5.727, 18.927], [1.751, 2.169, 18.906], [-2.872, 1.284, 18.947], [3.778, 3.965, 18.919], [-0.841, 3.073, 18.934], [-5.465, 2.169, 18.93]]}, "structure_relaxed_in_r2scan": {"lattice_angstrom": [[6.153, 5.329, 0.0], [-7.692, 2.664, 0.0], [0.613, 1.272, 36.307]], "species": ["Si", "Si", "Si", "Si", "W", "Si", "Si", "W", "W", "Si", "Si", "W", "W", "Si", "Si", "W", "Si", "Si", "C", "Si", "Si", "Si", "Si", "Si", "Si", "Si", "C", "C", "C", "C", "C", "C", "C", "Si", "Si", "Si", "Si", "Si", "Si", "Si", "C", "C", "C", "C", "C", "C", "C", "Si", "Si", "Si", "Si", "Si", "Si", "Si", "C", "C", "C", "C", "C", "C", "C", "Si", "Si", "Si", "Si", "Si", "Si", "Si", "C", "C", "C", "C", "C", "C", "C", "Si", "Si", "Si", "Si", "Si", "Si", "Si", "C", "C", "C", "C", "C", "C", "C", "Si", "Si", "Si", "Si", "Si", "Si", "Si", "C", "C", "C", "C", "C", "C", "C", "Si", "Si", "Si", "Si", "Si", "Si", "Si", "C", "C", "C", "C", "C", "C", "C", "Si", "Si", "Si", "Si", "Si", "Si", "Si", "C", "C", "C", "C", "C", "C", "C", "Si", "Si", "Si", "Si", "Si", "Si", "Si", "C", "C", "C", "C", "C", "C", "C", "Si", "Si", "Si", "Si", "Si", "Si", "W", "W", "W", "W", "Si", "Si", "Si", "Si", "Si", "Si", "Si", "Si", "Si", "Si", "Si", "Si", "W", "W", "W", "Si", "Si", "Si", "Si", "Si", "Si", "W", "W", "W"], "cartesian_positions_angstrom": [[1.953, 3.124, -15.179], [1.39, 5.831, -15.18], [-0.155, 1.344, -15.17], [-2.679, 2.289, -15.162], [-5.239, 3.155, -15.227], [-1.15, 6.697, -15.139], [-3.213, 4.922, -15.126], [-0.665, 4.034, -15.164], [3.993, 4.917, -15.138], [0.572, 3.339, -13.079], [2.723, 5.62, -13.04], [0.166, 6.377, -13.047], [-4.545, 5.266, -13.0], [-6.52, 3.536, -12.983], [-3.994, 2.749, -12.924], [-1.409, 1.795, -12.928], [-1.892, 4.501, -12.765], [-2.456, 7.152, -12.802], [1.647, 4.462, -12.123], [0.016, 7.043, -10.514], [-4.631, 4.477, -10.494], [-0.106, 1.776, -10.454], [-1.569, 4.445, -10.375], [-3.002, 1.773, -10.396], [4.606, 4.416, -10.327], [1.55, 4.445, -10.3], [-6.187, 3.54, -9.885], [-3.102, 3.549, -9.776], [-0.021, 3.552, -9.771], [1.57, 6.231, -9.764], [-1.543, 6.207, -9.758], [3.07, 3.549, -9.701], [-1.545, 0.846, -9.684], [-6.175, 3.546, -7.94], [-3.096, 3.549, -7.883], [1.545, 6.229, -7.876], [-0.018, 3.545, -7.875], [-1.548, 6.212, -7.866], [3.071, 3.545, -7.835], [-1.549, 0.87, -7.822], [-4.636, 2.672, -7.263], [1.52, 2.649, -7.26], [-0.001, 5.328, -7.258], [-7.69, 2.657, -7.243], [-1.555, 2.662, -7.243], [-3.081, 5.319, -7.233], [3.063, 5.324, -7.214], [-4.626, 2.668, -5.361], [-3.079, 5.324, -5.346], [-1.546, 2.665, -5.35], [-0.002, 5.328, -5.357], [0.004, -0.004, -5.351], [1.529, 2.654, -5.359], [3.069, 5.327, -5.337], [-6.157, 3.551, -4.716], [3.07, 3.546, -4.718], [-3.084, 3.549, -4.718], [-1.54, 6.214, -4.717], [-1.538, 0.886, -4.717], [-0.003, 3.552, -4.722], [1.532, 6.22, -4.718], [-6.153, 3.553, -2.831], [3.077, 3.553, -2.831], [-3.077, 3.553, -2.831], [-1.538, 6.217, -2.831], [-1.538, 0.888, -2.831], [0.0, 3.553, -2.831], [1.538, 6.217, -2.831], [0.0, 1.776, -2.204], [1.538, 4.441, -2.204], [-4.615, 4.441, -2.204], [4.615, 4.441, -2.204], [-3.077, 1.776, -2.204], [-1.538, 4.441, -2.204], [0.0, 7.105, -2.204], [0.0, 1.776, -0.317], [1.538, 4.441, -0.317], [-4.615, 4.441, -0.317], [4.615, 4.441, -0.317], [-3.077, 1.776, -0.317], [-1.538, 4.441, -0.317], [0.0, 7.105, -0.317], [-4.615, 2.664, 0.307], [-3.077, 5.329, 0.307], [-1.538, 2.664, 0.307], [0.0, 5.329, 0.307], [0.0, 0.0, 0.307], [1.538, 2.664, 0.307], [3.077, 5.329, 0.307], [-4.615, 2.664, 2.2], [-3.077, 5.329, 2.2], [-1.538, 2.664, 2.2], [0.0, 5.329, 2.2], [0.0, 0.0, 2.2], [1.538, 2.664, 2.2], [3.077, 5.329, 2.2], [0.0, 1.776, 2.831], [1.538, 4.441, 2.831], [-4.615, 4.441, 2.831], [4.615, 4.441, 2.831], [-3.077, 1.776, 2.831], [-1.538, 4.441, 2.831], [0.0, 7.105, 2.831], [-0.002, 1.777, 4.719], [1.536, 4.441, 4.719], [-4.618, 4.439, 4.714], [4.614, 4.436, 4.719], [-3.083, 1.775, 4.72], [-1.541, 4.437, 4.719], [-0.006, 7.103, 4.719], [-6.154, 3.551, 5.344], [3.074, 3.547, 5.345], [-3.083, 3.553, 5.346], [-1.542, 6.208, 5.354], [-1.542, 0.886, 5.339], [0.001, 3.555, 5.351], [1.527, 6.217, 5.352], [-6.154, 3.546, 7.23], [-1.545, 0.885, 7.22], [3.068, 3.545, 7.231], [-3.083, 3.556, 7.232], [-0.005, 3.556, 7.241], [1.52, 6.215, 7.242], [-1.544, 6.203, 7.247], [3.057, 5.323, 7.824], [-1.538, 7.981, 7.834], [-1.546, 2.67, 7.833], [1.532, 2.654, 7.865], [-4.613, 2.666, 7.873], [-0.012, 5.323, 7.912], [-3.09, 5.326, 7.89], [3.077, 5.344, 9.699], [1.536, 2.641, 9.757], [-1.567, 7.987, 9.714], [-1.538, 2.634, 9.714], [-4.62, 2.66, 9.773], [-0.015, 5.316, 9.842], [-3.099, 5.322, 9.802], [-1.549, 0.877, 10.27], [-6.161, 3.515, 10.382], [1.53, 6.228, 10.391], [3.044, 3.568, 10.385], [-0.001, 3.515, 10.395], [-3.058, 3.55, 10.42], [-1.573, 6.209, 10.433], [3.021, 4.132, 12.184], [0.009, 2.926, 12.185], [-6.559, 3.479, 12.248], [1.919, 6.265, 12.254], [-2.761, 3.076, 12.242], [-1.936, 6.666, 12.243], [-1.563, 0.876, 12.478], [-5.397, 2.219, 14.346], [-0.824, 3.149, 14.469], [3.841, 3.921, 14.474], [-3.373, 4.044, 14.307], [-1.282, 5.703, 14.293], [1.219, 4.834, 14.293], [1.81, 2.234, 14.324], [-2.848, 1.331, 14.555], [-0.278, 0.412, 14.549], [0.469, 2.656, 16.63], [-4.176, 1.767, 16.668], [-2.579, 6.191, 16.657], [-2.093, 3.543, 16.655], [-6.648, 2.632, 16.665], [2.548, 4.414, 16.635], [-4.661, 4.394, 16.657], [-1.562, 0.876, 16.693], [-0.018, 5.334, 16.65], [1.217, 4.866, 18.9], [-3.398, 3.982, 18.885], [-0.295, 0.427, 18.913], [-1.279, 5.745, 18.89], [1.802, 2.205, 18.886], [-2.839, 1.302, 18.919], [3.82, 3.998, 18.878], [-0.798, 3.082, 18.892], [-5.418, 2.186, 18.909]]}}], "notes_on_the_results": {"notes": ["the chemical potentials given are in the middle of the range that the two crystals allow; the search could add or remove atoms at those, as if from a reservoir, and the interface energy includes what that gained; had the two crystals been their only source, with pure elements left over, the same cells would give about 2.6 J/m², or less if those elements reacted in turn"]}, "run_times": ["structure search with the learned potential PET-MAD, 3 runs (179 to 224 atoms): 882 to 1,243 s each on 16 vCPUs (AMD EPYC, Intel Xeon).", "r²SCAN relaxation in our DFT code, 2 runs (179 to 224 atoms): 165 to 310 s each on 16 vCPUs (AMD EPYC, Intel Xeon).", "r²SCAN single point in our DFT code (224 atoms): 1,304 s on 16 vCPUs (Intel Xeon).", "r²SCAN single point in our DFT code (179 atoms): 207 s on 16 vCPUs (Intel Xeon)."]}